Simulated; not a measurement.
{"formula": "Mg3PdIn", "space_group": "C2/m", "property": "orbital make-up of the electronic states", "method": {"name": "r²SCAN, with Löwdin's projections of the states", "program": "our DFT code", "known_error": "In our tests on 61 crystals, our DFT code and VASP agreed within 0.05 eV on a centre and 1 point on a share nine times in ten, but another choice of orbitals often changes a share by 10 to 60% of itself, and typically moves a centre by 0.1 eV, or by 0.3 for an early metal's d and 0.7 for a metal's p."}, "notes": ["Our DFT code projects the states on free atoms' orbitals, made orthogonal by Löwdin's method, and our own script averages over energy, so counts and shares are approximate.", "A shell's centre is the mean energy of the middle 80% of its filled states, over all its element's atoms, and its marks are the means around their 10% and 90% points. Its count includes its share of the bonds, so a formally empty shell has one too.", "Energies are from the Fermi level, and states are counted down to −12 eV, or −17 for In 5s and In 5p. A shell may have gaps between its marks, so its centre is a mean and needn't be a level. Weight in a distant band can pull a mark far out, and the centre too.", "Densities of states are of both spins, and are converged to about 5%, except beside narrow peaks and in dips. Those at the Fermi level are averaged over about 0.1 eV, so beside a steep edge they take in its tail.", "These states are calculated without spin–orbit coupling, which would split In 5p."], "caution": "Some of these results are doubtful; see the notes after them.", "structure": {"cell": {"a": 10.196, "b": 4.572, "c": 8.832, "beta": 92.78}, "sites": [["Mg", "4i", 0.0918, 0, 0.3612], ["Mg", "4i", 0.1293, 0, 0.8991], ["Mg", "4i", 0.3865, 0, 0.3647], ["Pd", "4i", 0.2462, 0, 0.6162], ["In", "4i", 0.4118, 0, 0.8688]], "relaxed_in": "r²SCAN", "starting_structure": "a calculated one from the Alexandria database"}, "values": {"filled_shells": {"Pd 4d": {"electrons_per_atom": 9.6, "centre_eV": -3.32, "lower_mark_eV": -4.3, "upper_mark_eV": -2.2}, "In 5s": {"electrons_per_atom": 1.5, "centre_eV": -5.89, "lower_mark_eV": -8.0, "upper_mark_eV": -2.0}, "In 5p": {"electrons_per_atom": 3.3, "centre_eV": -2.49, "lower_mark_eV": -5.5, "upper_mark_eV": -0.5}}, "states_at_the_fermi_level_per_eV_per_atom": 0.25, "mean_states_per_eV_per_atom_in_ranges_from_the_fermi_level": {"−1.5 to 0 eV": 0.37, "−0.3 to 0 eV": 0.29, "0 to 0.3 eV": 0.24, "0 to 1.5 eV": 0.29}, "shares_at_the_fermi_level_percent": {"In 5p": 39, "Pd 4d": 7, "In 5s": 3, "the rest": 51}, "states_at_the_fermi_level_per_eV_per_atom_of_its_element": {"Pd 4d": 0.085, "In 5s": 0.044, "In 5p": 0.49}}, "ground_state": {"method": "r²SCAN", "program": "our DFT code", "energy_above_hull_meV_per_atom": 21, "magnetic_order": "none"}, "notes_on_the_results": {"notes": ["Within 1.5 eV of the Fermi level the density of states, per eV and atom and averaged over about 0.1 eV, is highest (0.46) at −1.00 eV. Within 1.5 eV of the Fermi level it is lowest (0.24) at +0.10 eV.", "The rest of the states lies in shells that aren't named, such as most elements' outer s, or in no orbital, as between the atoms. At the Fermi level it is so large that the named shells are a poor description. Most metals' empty p shells aren't projected on, so their neighbours' counts and shares take in part of that weight."]}, "run_times": {"this_property": ["Our DFT code, r²SCAN single point with density of states (10 atoms, 324 k-points, 2,048-point k-mesh for the density of states): 40 s on 16 vCPUs (AMD EPYC)."]}}